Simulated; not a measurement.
{"formula": "Zn4FeSe5", "space_group": "R3m", "property": "electric field gradients and quadrupole couplings", "method": {"name": "r²SCAN", "program": "dft", "known_error": "In our tests on 74 crystals, none a known magnet or with a U, 83 quadrupole couplings lay typically 10% from the measured ones, but small ones can be far off, and in four salts with nearly degenerate d orbitals Fe's Mössbauer splittings were mostly 1.6 to 3 times too large."}, "notes": ["The gradients are for atoms at rest. Vzz is the tensor's principal value of largest size. A coupling is the size of eQVzz/h, for the isotope's tabulated quadrupole moment Q (Stone, IAEA, INDC(NDS)-0833, 2021). A site's number counts its element's sites in the structure's order.", "The gradients are those of the magnetic state, whose order, uneven filling of the orbitals or slight distortion can give a site a gradient or an asymmetry that the structure's symmetry forbids. Where it makes a site's atoms differ, the largest is given. An NQR line leaves out the hyperfine field of that order, which would split it.", "The remaining notes are on the crystal's structure and ground state.", "r²SCAN can choose the wrong magnetic order, or give one to a crystal that really has none."], "caution": "Some of these results are doubtful; see the notes after them.", "values": {"sites": {"Zn1": {"Vzz_1e21_V_per_m2": 0.136, "asymmetry": 0.59, "Vzz_axis": "at 20° to its shortest bond (to Se)", "isotope": "67Zn", "quadrupole_coupling_size_MHz": 0.402, "highest_NQR_line_MHz": 0.114}, "Zn2": {"Vzz_1e21_V_per_m2": 0.37, "asymmetry": 0.53, "Vzz_axis": "at 52° to its shortest bond (to Se)", "isotope": "67Zn", "quadrupole_coupling_size_MHz": 1.09, "highest_NQR_line_MHz": 0.311}, "Zn3": {"Vzz_1e21_V_per_m2": 0.39, "asymmetry": 0.28, "Vzz_axis": "at 56° to its shortest bond (to Se)", "isotope": "67Zn", "quadrupole_coupling_size_MHz": 1.15, "highest_NQR_line_MHz": 0.341}, "Zn4": {"Vzz_1e21_V_per_m2": 0.146, "asymmetry": 0.69, "Vzz_axis": "at 17° to its shortest bond (to Se)", "isotope": "67Zn", "quadrupole_coupling_size_MHz": 0.432, "highest_NQR_line_MHz": 0.12}, "Fe": {"Vzz_1e21_V_per_m2": 15.9, "asymmetry": 0.03}, "Se1": {"Vzz_1e21_V_per_m2": -0.43, "asymmetry": 0.29}, "Se2": {"Vzz_1e21_V_per_m2": -0.39, "asymmetry": 0.58}, "Se3": {"Vzz_1e21_V_per_m2": 3.9, "asymmetry": 0.79}, "Se4": {"Vzz_1e21_V_per_m2": -0.32, "asymmetry": 0.85}, "Se5": {"Vzz_1e21_V_per_m2": -4.33, "asymmetry": 0.22}}}, "structure": {"cell": {"a": 4.003, "c": 49.154}, "sites": [["Zn", "3a", 0, 0, 0], ["Zn", "3a", 0, 0, 0.2002], ["Zn", "3a", 0, 0, 0.3999], ["Zn", "3a", 0, 0, 0.6001], ["Fe", "3a", 0, 0, 0.7999], ["Se", "3a", 0, 0, 0.0499], ["Se", "3a", 0, 0, 0.2501], ["Se", "3a", 0, 0, 0.45], ["Se", "3a", 0, 0, 0.65], ["Se", "3a", 0, 0, 0.85]], "relaxed_in": "r²SCAN", "starting_structure": "a calculated one from the Alexandria database"}, "ground_state": {"method": "r²SCAN", "program": "dft", "energy_above_hull_meV_per_atom": 30, "magnetic_order": "antiferromagnetic", "kind_of_order_is_decided_in_this_method": false}, "notes_on_the_results": {"notes": ["Where the asymmetry is near 1, Vzz's sign and axis say little.", "The remaining notes are on the crystal's structure and ground state.", "The magnetic order is undecided, since the states that were compared may fill their orbitals differently.", "In its magnetic order, a distortion strains the crystal by up to 0.7% and shifts atoms by up to 0.06 Å, which is averaged out in the structure that is given.", "Without a U, the gap in r²SCAN of a compound with moments on an open d shell can be several times too narrow."]}, "run_times": {"this_property": ["r²SCAN single point with electric field gradients (40 atoms, 128 k-points, spin-polarised): 13 min on 16 vCPUs (Intel Xeon)."]}}